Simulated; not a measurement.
{"title": "Nb dissolved in NiAl", "series": ["Guests in NiAl, on the Al site", "Guests in NiAl, on the Ni site", "Nb in intermetallic compounds, on a host atom's site"], "method": "Plane-wave PAW DFT in our DFT code, in a neutral periodic cell of the ideal crystal, of fixed size, at 0 K, with no zero-point energy or spin–orbit coupling. The learned potential PET-OMat-S 1.0 proposed starting structures, and gives none of the values. r²SCAN relaxed them with quicker settings: a 2×2×2 k-mesh, a smearing of 0.2 eV, coarser grids, larger cores for a host's late metals, and plane waves that fade out around 390 eV. r²SCAN's energies are single points at those structures, on a 6×6×6 mesh (interpolated from a coarser one) with that cutoff at 510 eV and a search for lower electronic and magnetic states, and are extrapolated from a smearing of 0.1 eV to none. PBEsol, RPBE and optB86b-vdW gave single points on the coarse mesh, with spin only where r²SCAN has moments and with those structures stretched to each one's own lattice, and take r²SCAN's correction for the mesh.", "definitions": "A solution energy is that of putting one guest atom in the crystal, and is positive where that costs energy. The guest comes from body-centred cubic Nb. A removed host atom goes to a reservoir at either of two limits. Each is where the host meets that pure element (face-centred cubic Ni; face-centred cubic Al) or, if that comes first, where the other element's vacancies cost nothing. Each method has its own limits, which are named as in r²SCAN. These are outer bounds, which ignore antisites, the host's other compounds and any that the guest would form. A relaxation volume is by how much the defect would swell a free crystal, from the cell's pressure. The strain energy is roughly what that swelling would take off the solution energy, and hasn't been taken off. A route's highest saddle includes the making of any vacancy, and so is its activation energy in equilibrium, along its easiest direction. Routes and sites that aren't listed aren't compared, and may be lower.", "known_errors": "These solution energies haven't been checked against measurements. In compounds, activation energies were on average 51% off the measured ones, and 9 of 10 were too high. That misses our mark for the values. In tests, a final mesh 1.6 times as dense moved 9 solution energies by 0.03 eV on average (0.9% of their size, and 0.06 eV at most). Cells of twice the size moved 15 solution energies by 0.05 eV on average (1.4% of their size, and 0.19 eV at most). VASP in our DFT code's place moved 9 solution energies by 0.01 eV on average (0.3% of their size, and 0.03 eV at most).", "doubts": ["Some of these results are doubtful; see the notes after them."], "host": {"name": "NiAl", "structure": "CsCl type", "space_group": "Pm-3m (221)", "r²SCAN lattice constants, Å": [2.864, 2.864, 2.864], "r²SCAN bulk modulus, GPa": 176, "supercell": "108 sites, at least 12.15 Å from their images", "formation energy, eV per atom": {"r²SCAN": -0.67, "PBEsol": -0.67, "RPBE": -0.64, "optB86b-vdW": -0.66}, "r²SCAN mean Bader charges, e": {"Ni": -1.94, "Al": 1.94}, "r²SCAN chemical potentials, in eV from the pure elements'": {"Ni-rich": {"Ni": 0.0, "Al": -1.35}, "Al-rich (where Ni vacancies cost nothing)": {"Ni": -1.06, "Al": -0.29}}}, "sites": {"on the Ni site": {"solution energy, eV": {"against pure Ni": {"r²SCAN": 2.7, "PBEsol": 2.66, "RPBE": 2.39, "optB86b-vdW": 2.57}, "Ni-rich": {"r²SCAN": 2.7, "PBEsol": 2.66, "RPBE": 2.39, "optB86b-vdW": 2.57}, "Al-rich (where Ni vacancies cost nothing)": {"r²SCAN": 1.65, "PBEsol": 1.54, "RPBE": 1.35, "optB86b-vdW": 1.51}}, "agreement": "r²SCAN, PBEsol, RPBE and optB86b-vdW put its value against pure Ni from 2.39 to 2.70 eV, a spread of 11% of r²SCAN's value.", "in r²SCAN": {"guest's nearest atoms' distances, Å": {"Al": [2.6, 2.6, 2.6, 2.6, 2.6, 2.6, 2.6, 2.6], "Ni": [2.88, 2.88, 2.88, 2.88, 2.88, 2.88]}, "guest's Bader charge, e": -1.17, "guest's Bader volume, Å³": 20.5, "guest's moment, μB": 0.78, "relaxation volume, Å³": 12.4, "those distances in the perfect crystal, Å": {"Al": [2.48, 2.48, 2.48, 2.48, 2.48, 2.48, 2.48, 2.48], "Ni": [2.86, 2.86, 2.86, 2.86, 2.86, 2.86]}, "guest's distance from the site, Å": 0.0, "largest move of a host atom, Å": 0.12, "strain energy of the fixed cell, eV": 0.07, "atoms around the guest (x y z from it, Å)": "Al -1.50 -1.50 -1.50; Al -1.50 1.50 -1.50; Al -1.50 -1.50 1.50; Al 1.50 -1.50 -1.50; Al -1.50 1.50 1.50; Al 1.50 1.50 1.50; Al 1.50 1.50 -1.50; Al 1.50 -1.50 1.50; Ni 0.00 0.00 -2.88; Ni 0.00 0.00 2.88; Ni -2.88 0.00 0.00; Ni 2.88 0.00 0.00; Ni 0.00 2.88 0.00; Ni 0.00 -2.88 0.00"}}, "on the Al site": {"solution energy, eV": {"against pure Al": {"r²SCAN": 1.6, "PBEsol": 1.51, "RPBE": 1.39, "optB86b-vdW": 1.48}, "Ni-rich": {"r²SCAN": 0.25, "PBEsol": 0.17, "RPBE": 0.12, "optB86b-vdW": 0.17}, "Al-rich (where Ni vacancies cost nothing)": {"r²SCAN": 1.31, "PBEsol": 1.29, "RPBE": 1.16, "optB86b-vdW": 1.24}}, "agreement": "r²SCAN, PBEsol, RPBE and optB86b-vdW put its value against pure Al from 1.39 to 1.60 eV, a spread of 13% of r²SCAN's value.", "in r²SCAN": {"guest's nearest atoms' distances, Å": {"Ni": [2.51, 2.51, 2.51, 2.51, 2.51, 2.51, 2.51, 2.51], "Al": [2.9, 2.9, 2.9, 2.9, 2.9, 2.9]}, "guest's Bader charge, e": 1.1, "guest's Bader volume, Å³": 12.6, "guest's moment, μB": 0.0, "relaxation volume, Å³": 7.3, "those distances in the perfect crystal, Å": {"Ni": [2.48, 2.48, 2.48, 2.48, 2.48, 2.48, 2.48, 2.48], "Al": [2.86, 2.86, 2.86, 2.86, 2.86, 2.86]}, "guest's distance from the site, Å": 0.0, "largest move of a host atom, Å": 0.04, "strain energy of the fixed cell, eV": 0.02, "atoms around the guest (x y z from it, Å)": "Ni 1.45 1.45 1.45; Ni 1.45 -1.45 1.45; Ni 1.45 -1.45 -1.45; Ni -1.45 -1.45 1.45; Ni -1.45 -1.45 -1.45; Ni -1.45 1.45 1.45; Ni 1.45 1.45 -1.45; Ni -1.45 1.45 -1.45; Al 0.00 0.00 2.90; Al 0.00 0.00 -2.90; Al 0.00 -2.90 0.00; Al 0.00 2.90 0.00; Al -2.90 0.00 0.00; Al 2.90 0.00 0.00"}}}, "compared": {"Ni-rich": {"lowest of these sites": {"r²SCAN": "Al site", "PBEsol": "Al site", "RPBE": "Al site", "optB86b-vdW": "Al site"}, "each route's highest saddle over the guest on its lowest site, eV": {"by Ni vacancies": {"r²SCAN": 6.17, "PBEsol": 6.12, "RPBE": 5.57, "optB86b-vdW": 5.81}, "by Al vacancies": {"r²SCAN": 2.75, "PBEsol": 2.6, "RPBE": 2.3, "optB86b-vdW": 2.36}}, "lowest of these routes": {"r²SCAN": "by Al vacancies", "PBEsol": "by Al vacancies", "RPBE": "by Al vacancies", "optB86b-vdW": "by Al vacancies"}}, "Al-rich (where Ni vacancies cost nothing)": {"lowest of these sites": {"r²SCAN": "Al site", "PBEsol": "Al site", "RPBE": "Al site", "optB86b-vdW": "Al site"}, "each route's highest saddle over the guest on its lowest site, eV": {"by Ni vacancies": {"r²SCAN": 3.0, "PBEsol": 2.77, "RPBE": 2.45, "optB86b-vdW": 2.62}, "by Al vacancies": {"r²SCAN": 3.8, "PBEsol": 3.72, "RPBE": 3.34, "optB86b-vdW": 3.43}}, "lowest of these routes": {"r²SCAN": "by Ni vacancies", "PBEsol": "by Ni vacancies", "RPBE": "by Ni vacancies", "optB86b-vdW": "by Ni vacancies"}}}, "notes_on_the_results": {"doubts": ["The route by Ni vacancies has doubts, which its own record lists.", "The route by Al vacancies has doubts, which its own record lists."]}, "run_times": ["r²SCAN relaxation of the perfect supercell, in our DFT code (108 atoms): 32 s on 16 vCPUs (AMD EPYC).", "r²SCAN single points at the full cutoff, on the fine mesh with a search for lower electronic states, and on the coarse mesh, in our DFT code (108 atoms): 1,017 s on 16 vCPUs (AMD EPYC).", "single points in PBEsol, RPBE, optB86b-vdW, in our DFT code (108 atoms): 93 s on 8 vCPUs (AMD EPYC).", "relaxations of a reference crystal or molecule in each functional, in our DFT code, 8 runs (1 to 2 atoms): 6 to 23 s each on 8 vCPUs (AMD EPYC, Intel Xeon).", "a search for single sites' forms with the learned potential PET-OMat-S 1.0, which only proposes structures, 2 runs (108 atoms): 70 to 97 s each on 4 vCPUs (AMD EPYC).", "r²SCAN relaxations of one site, in our DFT code, 2 runs (108 atoms): 76 to 194 s each on 8 vCPUs (AMD EPYC).", "r²SCAN single points at the full cutoff, on the fine mesh with a search for lower electronic states, and on the coarse mesh, in our DFT code, 2 runs (108 atoms): 50 to 53 s each on one H100.", "single points in PBEsol, RPBE, optB86b-vdW, in our DFT code, 2 runs (108 atoms): 19 to 31 s each on one H100."]}